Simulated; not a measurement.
{"formula": "LiY2IrO6", "space_group": "P2_1/c", "property": "magnetic ground state among collinear orders", "method": {"name": "r²SCAN", "program": "The DFT code, and the DFT code for spin–orbit coupling, in r²SCAN's locally collinear form", "known_error": "On insulators without a U in our tests, it told rightly whether a magnet has a net moment or is an antiferromagnet in 124 of 135, missed measured ordered moments by 0.4 μB on average, and gave an order to 9 of 22 that really have none. Its competing phases and elements may have used any of our builds. Put on one zero, their energies agreed within 0.13 meV per atom in nine of ten, but about one magnetic run in fifty ended in another state."}, "notes": ["The moments are spins alone, and a site's is that within a sphere whose radius is about 0.4 of its atom's shortest bond. That holds only a third to three quarters of a 4d or 5d ion's spin.", "A label such as O1 counts that element's sites, in the structure's order.", "The values with spin–orbit coupling rest on a further run, with no atom moved and the spins started along c. All the others leave it out.", "The magnetic orders were compared without spin–orbit coupling, which is strong on Ir, and can change which is lowest."], "caution": "Some of these results are doubtful; see the notes after them.", "values": {"magnetic_order": "antiferromagnetic", "kind_of_order_is_decided_in_this_method": true, "net_moment_μB_per_formula_unit": 0.0, "site_moments_μB": {"Ir": [0.8, -0.8], "O1": [0.06, -0.06], "O2": [0.19, -0.19], "O3": [0.06, -0.06]}, "with_spin_orbit": {"sizes_of_spin_moments_μB": {"Ir": 0.7, "O": {"from": 0.05, "to": 0.17}}}, "without_it_on_the_same_k_points": {"sizes_of_spin_moments_μB": {"Ir": 0.81, "O": {"from": 0.06, "to": 0.19}}}, "list_of_orders": [{"order": "the ground state's order (spins opposed in none of the Ir–Ir pairs at 5.26 Å, half at 5.35 Å and all at 5.66 Å)", "energy_meV_per_magnetic_atom": -8.8}, {"order": "spins opposed in all of the Ir–Ir pairs at 5.26 Å, half at 5.35 Å and all at 5.66 Å", "energy_meV_per_magnetic_atom": -5.4}, {"order": "spins opposed in all of the Ir–Ir pairs at 5.26 Å, all at 5.35 Å and none at 5.66 Å", "energy_meV_per_magnetic_atom": -4.7}, {"order": "parallel spins", "energy_meV_per_magnetic_atom": 0}]}, "structure": {"cell": {"a": 5.26, "b": 5.653, "c": 9.079, "beta": 123.18}, "sites": [["Li", "2a", 0, 0, 0], ["Y", "4e", 0.2228, 0.0801, 0.7438], ["Ir", "2d", 0.5, 0, 0.5], ["O", "4e", 0.1334, 0.1847, 0.4428], ["O", "4e", 0.2718, 0.7097, 0.439], ["O", "4e", 0.369, 0.0428, 0.2507]], "relaxed_in": "r²SCAN", "starting_structure": "a guess, made by putting other elements into another crystal's structure, and relaxing or resizing it with learned potentials"}, "ground_state": {"method": "r²SCAN", "program": "The DFT code, and the DFT code for spin–orbit coupling, in r²SCAN's locally collinear form", "energy_above_hull_meV_per_atom": 6}, "notes_on_the_results": {"notes": ["By their coarse meshes of k-points, the list's energies can be several meV off.", "Spins are parallel out to 5.26 Å, and opposed in half of the Ir–Ir pairs at 5.35 Å and in half at 5.49 Å. The spins form (010) layers 2.8 Å apart, two up and two down.", "This is the lowest state found from nine collinear starts. The list's distances and energies, per Ir, are from rougher runs with fewer k-points, on the structure relaxed from parallel spins. With the two compared states relaxed and with the full k-points, this state lies 9.1 meV per Ir below parallel spins. The list leaves out further states, from +3.4 up. In the list, the state at 0 is a metal.", "Without a U, the gap in r²SCAN of a compound with moments on an open d shell can be several times too narrow.", "By the formula's charges, its Ir has four 5d electrons, and in an octahedron spin–orbit coupling usually leaves such an ion with no moment (J = 0). So the real crystal may well have no moments on Ir, and no order of them. In our tests K₂OsBr₆ and Ba₂YIrO₆ kept their moments even with the coupling, though both are really non-magnetic (Warzanowski et al., doi:10.1103/PhysRevB.108.125120, 2023; and Hammerath et al., arXiv:1707.06027, 2017).", "The two runs' gaps are 0.39 eV with the coupling and 0.34 eV without it. The gap with the coupling is given as it stands, so its difference from the ground state's own gap includes the change of PAW data. The spins' common axis was held where it started, and another may be lower in energy.", "With spin–orbit coupling, Ir's spin density can point many ways within each atom, and r²SCAN has no unique form for that. The run with it takes the locally collinear form, which follows the spin's direction at each point. The gap and Ir's spin can depend strongly on that choice, and on the code. The projected form, which is the DFT code's default and takes only the spin along one axis, tends to give narrower gaps, and the multicollinear form wider ones. None is known to be the most accurate.", "The integral of the spin density's size, whatever its direction, is 1.77 μB per formula unit with the coupling and 1.99 without it."]}}